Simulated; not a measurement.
{"formula": "La3RhSi3", "space_group": "C2/m", "property": "band gap", "method": {"name": "HSE06, without phonons or spin–orbit coupling", "program": "dft", "known_error": "In our tests HSE06 closed several narrow gaps, of up to 0.3 eV, and an optical one of 0.75 eV. A zero can also be false where the real crystal has a lower symmetry."}, "notes": ["The remaining notes are on the crystal's structure and ground state.", "r²SCAN can give a metal moments that are too large, or that the real one lacks, and can choose the wrong order."], "structure": {"cell": {"a": 11.589, "b": 4.357, "c": 14.115, "beta": 111.16}, "sites": [["La", "4i", 0.0198, 0, 0.382], ["La", "4i", 0.1062, 0, 0.9201], ["La", "4i", 0.2444, 0, 0.2249], ["Rh", "4i", 0.2624, 0, 0.5821], ["Si", "4i", 0.3415, 0, 0.4495], ["Si", "4i", 0.4032, 0, 0.9245], ["Si", "4i", 0.4414, 0, 0.7586]], "relaxed_in": "r²SCAN", "starting_structure": "a calculated one from the Open Quantum Materials Database"}, "values": {"band_gap_eV": 0.0, "sizes_of_the_largest_moments_within_atomic_spheres_μB": {"La": 0.18}}, "ground_state": {"method": "r²SCAN", "program": "dft", "energy_above_hull_meV_per_atom": 47, "band_gap_eV": 0.0, "magnetic_order": "antiferromagnetic"}, "run_times": {"this_property": ["HSE06 single point with band energies (28 atoms, 18 k-points, bands at 15 k-points, spin-polarised): 1.9 min on 32 vCPUs (AMD EPYC)."]}}